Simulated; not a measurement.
{"formula": "ScPt2Sn2", "space_group": "P2_1/m", "property": "orbital make-up of the electronic states", "method": {"name": "r²SCAN, with Löwdin's projections of the states", "program": "our DFT code", "known_error": "In our tests on 61 crystals, our DFT code and VASP agreed within 0.05 eV on a centre and 1 point on a share nine times in ten, but another choice of orbitals often changes a share by 10 to 60% of itself, and typically moves a centre by 0.1 eV, or by 0.3 for an early metal's d and 0.7 for a metal's p."}, "notes": ["Our DFT code projects the states on free atoms' orbitals, made orthogonal by Löwdin's method, and our own script averages over energy, so counts and shares are approximate.", "A shell's centre is the mean energy of the middle 80% of its filled states, over all its element's atoms, and its marks are the means around their 10% and 90% points. Its count includes its share of the bonds, so a formally empty shell has one too.", "Energies are from the Fermi level, and states are counted down to −12 eV, or −17 for Sc 3d, Sn 5s and Sn 5p. A shell may have gaps between its marks, so its centre is a mean and needn't be a level. Weight in a distant band can pull a mark far out, and the centre too.", "Densities of states are of both spins, and are converged to about 5%, except beside narrow peaks and in dips. Those at the Fermi level are averaged over about 0.1 eV, so beside a steep edge they take in its tail.", "The rest of the states lies in shells that aren't named, such as most elements' outer s, or in no orbital, as between the atoms. Most metals' empty p shells aren't projected on, so their neighbours' counts and shares take in part of that weight.", "The d shell of Sc is wide enough to take in part of the neighbours' states, so its weight in the filled states and at the Fermi level can be too high.", "These states are calculated without spin–orbit coupling, which would split Pt 5d and Sn 5p."], "structure": {"cell": {"a": 4.513, "b": 4.601, "c": 9.951, "beta": 91.01}, "sites": [["Sc", "2e", 0.2197, 0.25, 0.1744], ["Pt", "2e", 0.7005, 0.25, 0.0348], ["Pt", "2e", 0.7604, 0.25, 0.6614], ["Sn", "2e", 0.26, 0.25, 0.8231], ["Sn", "2e", 0.2542, 0.25, 0.4941]], "relaxed_in": "r²SCAN", "starting_structure": "a calculated one from the Alexandria database"}, "values": {"filled_shells": {"Sc 3d": {"electrons_per_atom": 1.8, "centre_eV": -2.77, "lower_mark_eV": -6.0, "upper_mark_eV": -0.4}, "Pt 5d": {"electrons_per_atom": 9.0, "centre_eV": -3.86, "lower_mark_eV": -5.3, "upper_mark_eV": -2.3}, "Sn 5s": {"electrons_per_atom": 1.4, "centre_eV": -7.87, "lower_mark_eV": -10.1, "upper_mark_eV": -2.2}, "Sn 5p": {"electrons_per_atom": 2.7, "centre_eV": -3.69, "lower_mark_eV": -7.1, "upper_mark_eV": -0.7}}, "states_at_the_fermi_level_per_eV_per_atom": 0.36, "mean_states_per_eV_per_atom_in_ranges_from_the_fermi_level": {"−1.5 to 0 eV": 0.41, "−0.3 to 0 eV": 0.34, "0 to 0.3 eV": 0.34, "0 to 1.5 eV": 0.42}, "shares_at_the_fermi_level_percent": {"Sn 5p": 36, "Sc 3d": 28, "Pt 5d": 18, "Sn 5s": 7, "the rest": 11}, "states_at_the_fermi_level_per_eV_per_atom_of_its_element": {"Sc 3d": 0.5, "Pt 5d": 0.16, "Sn 5s": 0.063, "Sn 5p": 0.32}}, "ground_state": {"method": "r²SCAN", "program": "our DFT code", "energy_above_hull_meV_per_atom": 56, "magnetic_order": "none"}, "notes_on_the_results": {"notes": ["Within 1.5 eV of the Fermi level the density of states, per eV and atom and averaged over about 0.1 eV, is highest (0.66) at +0.85 eV. It stays above half of that from +0.53 to +1.33 eV. Within 1.5 eV of the Fermi level it is lowest (0.27) at +0.40 eV."]}, "run_times": {"this_property": ["Our DFT code, r²SCAN single point with density of states (10 atoms, 256 k-points, 1,470-point k-mesh for the density of states): 40 s on 16 vCPUs (AMD EPYC)."]}}